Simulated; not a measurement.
{"formula": "AgMn2Te4", "space_group": "Fd-3m", "property": "Bader charges", "method": {"name": "r²SCAN+rVV10, with Bader's analysis of the density", "program": "our DFT code", "known_error": "In our tests on over 100 crystals, our DFT code's and VASP's mean charges of an element differed by 0.01 e in the median, and by about 0.3 e at most, in perchlorates, where our DFT code's match a calculation with all the electrons."}, "notes": ["A Bader charge is not an oxidation state: in a salt it's usually smaller, and in an alloy it also counts how the atoms share the space.", "Our own script averages the atoms' charges, and gives any maximum of the density on a bond between two like atoms of a non-metal or metalloid to those atoms.", "Electrons between the atoms, as in an electride, count as an atom's unless the density has a maximum there.", "The values leave out spin–orbit coupling.", "The remaining notes are on the crystal's structure and ground state.", "r²SCAN+rVV10 can give a metal moments that are too large, or that the real one lacks, and can choose the wrong order."], "structure": {"origin_choice": 2, "cell": {"a": 11.519}, "sites": [["Ag", "8a", 0.125, 0.125, 0.125], ["Mn", "16d", 0.5, 0.5, 0.5], ["Te", "32e", 0.2609, 0.2609, 0.2609]], "relaxed_in": "r²SCAN+rVV10", "starting_structure": "a calculated one, made by putting other elements into a structure from the Materials Project or the Crystallography Open Database and relaxing it with the learned potential PET-OMat"}, "values": {"mean_charges_e": {"Ag": 0.1, "Mn": 0.93, "Te": -0.49}, "mean_basin_volumes_Å3": {"Ag": 24.6, "Mn": 12.8, "Te": 35.2}}, "ground_state": {"method": "r²SCAN+rVV10", "program": "our DFT code", "energy_above_hull_meV_per_atom": 15, "magnetic_order": "ferromagnetic"}, "run_times": {"this_property": ["Our DFT code, r²SCAN+rVV10 single point with Bader charges (14 atoms, 6×6×6 k-mesh, spin-polarised): 44 s on 16 vCPUs (AMD EPYC)."]}}